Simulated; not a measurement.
{"formula": "WMoSe2S2", "space_group": "P-6m2", "property": "point defect", "of": {"defect": "interstitial H"}, "method": {"name": "HSE06 supercell at one k-point, with the atoms held where r²SCAN+rVV10 left them after a search in PBEsol, and corrected for its size", "program": "VASP 6.6.1, with our DFT code for the band gap and the permittivities, and pydefect 0.10.1 for the correction", "known_error": "Hydrogen's levels were 0.09 eV from measured ones on average in eight semiconductors."}, "notes": ["Charges from +1 to −1 were calculated, in a supercell of 54 atoms whose images lie 9.7 Å apart. There, at one mean-value k-point, away from Γ, VASP relaxed 13 defect structures with PBEsol, and then, with r²SCAN+rVV10, the best at each charge that the defect held. A relaxation stops, often at its first step in the second functional, once it is predicted to gain under 4 meV more in the first or 8 meV in the second, and that gain is counted. One that runs out of steps may have up to 50 meV left. The size correction (after Kumagai and Oba) uses a static permittivity of 6.1 to 14.9 by axis.", "Only its likeliest places were calculated, so a lower one may have been missed. Only the nearest neighbours are listed, so longer bonds may be left out.", "A shallow level's depth isn't the hybrid's own, since the model takes its mass and permittivity from the study in r²SCAN."], "caution": "The crystal's structure or ground state is in some doubt; see the notes after the results.", "values": {"host_band_gap_eV": 1.25, "stable_charges": [1, 0], "transition_levels": [{"charges": "+1/0", "above_valence_band_eV": 1.21, "below_conduction_band_eV": 0.05, "kind": "shallow donor"}]}, "structure": {"cell": {"a": 3.232, "c": 12.814}, "sites": [["W", "1a", 0, 0, 0], ["Mo", "1d", "1/3", "2/3", 0.5], ["Se", "2g", 0, 0, 0.3687], ["S", "2h", "1/3", "2/3", 0.1204]], "relaxed_in": "r²SCAN+rVV10", "starting_structure": "a calculated one from the Alexandria database"}, "ground_state": {"method": "r²SCAN+rVV10", "program": "our DFT code", "energy_above_hull_meV_per_atom": 13, "magnetic_order": "none"}, "notes_on_the_results": {"notes": ["VASP then ran HSE06 on three of the defect's structures and on the perfect cell, with the atoms held. Those are the states that were stable in r²SCAN or might become so, and the hybrid hasn't tested any other charge. The valence-band top is the perfect cell's highest level, moved by r²SCAN's step from its k-point to the true top, and the gap of 1.3 eV is HSE06's by our DFT code. These values leave out spin–orbit coupling, which narrows the ground state's gap by 0.04 eV.", "As the Fermi level rises through the gap, the defect's charge goes from +1 to 0. (+1/0) is shallow: no deeper state of its electron was found, and a hydrogen-like model with a calculated band mass of 0.44 free-electron masses binds it by roughly 0.049 eV. No negative state was found to be stable in the gap (though the crossing (+1/−1) lies only 0.28 eV inside the conduction band).", "Counting from the valence-band top, the study from r²SCAN+rVV10's energies, in the same gap, has (+1/0) shallow, about 0.049 eV from the conduction-band bottom by a hydrogen-like model.", "At a charge of +1, it has 3 Mo at 1.86 to 1.88 Å.", "The remaining notes are on the crystal's structure and ground state.", "At its size, the gap in r²SCAN+rVV10 is typically 20 to 40% too narrow, by our tests, and can be under half the real one."]}, "run_times": {"this_property": ["Our DFT code, r²SCAN single point, 2 runs (6 atoms): 3 s (98 k-points) and 6 s (432 k-points) on 4 vCPUs (AMD EPYC).", "Our DFT code, r²SCAN single point with band energies, 3 runs (6 atoms): from 6 s (300 k-points, bands at 12 k-points) to 20 s (300 k-points, bands at 124 k-points) on 4 vCPUs, summing to 35 s.", "Our DFT code, HSE06 single point with band energies (6 atoms, 243 k-points, bands at 2 k-points): 54 s on 16 vCPUs (Intel Xeon).", "Our DFT code, HSE06 single point (6 atoms, 243 k-points): 59 s on 16 vCPUs (AMD EPYC).", "Our DFT code, r²SCAN DFPT Γ-point phonons, permittivity and Born charges with their ground state (6 atoms, 300 k-points, further k-points of its own for the field's response): 19 s on 16 vCPUs (AMD EPYC).", "pydefect, finite-size charge corrections, 15 runs: 2 to 3 s each on 4 vCPUs, summing to 35 s.", "Its runs, timed or not, include those on the perfect crystal, and the semilocal search for the defect's structures."]}}